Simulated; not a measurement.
{"formula": "Sc6GaSn2", "space_group": "P-62m", "property": "magnetic ground state among collinear orders", "method": {"name": "r²SCAN", "program": "dft", "known_error": "On metals with no moment on V to Ni or in an f shell in our tests, it told rightly whether a magnet has a net moment or is an antiferromagnet in 4 of 7, gave moments to 7 of 18 that have no magnetic order, and made weak magnets' moments several times too large. Its competing phases and elements may have used any of our builds. Put on one zero, their energies agreed within 0.13 meV per atom in nine of ten, but about one magnetic run in fifty ended in another state."}, "notes": ["The moments are spins alone, and a site's is that within a sphere whose radius is about 0.4 of its atom's shortest bond.", "A label such as Sc1 counts that element's sites, in the structure's order.", "The values with spin–orbit coupling rest on a further run, with no atom moved and the spins started along c. All the others leave it out.", "The polarisation is averaged over about 0.1 eV.", "r²SCAN can give a metal moments that are too large, or that the real one lacks, and can choose the wrong order."], "caution": "Some of these results are doubtful; see the notes after them.", "values": {"magnetic_order": "ferromagnetic", "kind_of_order_is_decided_in_this_method": true, "net_moment_μB_per_formula_unit": 5.08, "magnetisation_T": 0.29, "site_moments_μB": {"Sc1": 0.53, "Sc2": 0.42, "Ga": -0.09, "Sn": -0.06}, "spin_polarisation_at_fermi_level_percent": 87, "with_spin_orbit": {"sizes_of_spin_moments_μB": {"Sc": {"from": 0.42, "to": 0.54}}, "net_spin_moment_μB_per_formula_unit": 5.12}, "without_it_on_the_same_k_points": {"sizes_of_spin_moments_μB": {"Sc": {"from": 0.42, "to": 0.54}}, "net_spin_moment_μB_per_formula_unit": 5.12}, "list_of_orders": [{"order": "parallel spins", "energy_meV_per_magnetic_atom": 0}, {"order": "spins opposed in 2/9 of the Sc1–Sc2 pairs at 3.38 Å and none of the Sc2–Sc2 pairs at 4.06 Å (0.3 μB on Sc)", "energy_meV_per_magnetic_atom": 34}, {"order": "parallel spins (0.2 to 0.5 μB on only 5/6 of the Sc)", "energy_meV_per_magnetic_atom": 39}]}, "structure": {"cell": {"a": 7.686, "c": 4.057}, "sites": [["Sc", "3f", 0.4045, 0, 0], ["Sc", "3g", 0.7564, 0, 0.5], ["Ga", "1a", 0, 0, 0], ["Sn", "2d", "1/3", "2/3", 0.5]], "relaxed_in": "r²SCAN", "starting_structure": "a calculated one from the Alexandria database"}, "ground_state": {"method": "r²SCAN", "program": "dft", "energy_above_hull_meV_per_atom": 0}, "notes_on_the_results": {"notes": ["By their coarse meshes of k-points, the list's energies can be several meV off.", "This is the lowest state found from 11 collinear starts. The list's distances and energies, per Sc, are from rougher runs with fewer k-points, on the structure relaxed from parallel spins. With the two compared states relaxed and with the full k-points, the best other state lies 33 meV per Sc higher. The list leaves out further states, from +68 up."]}}